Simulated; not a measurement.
{"formula": "Cs3UCl8", "space_group": "P6_3mc", "property": "relaxed structure and formation energy", "method": {"name": "r²SCAN+U (U = 1 eV on uranium)", "program": "dft", "known_error": "On oxides and halides of Ce and uranium in our tests, it missed measured formation enthalpies by 0.04 eV per atom on average."}, "notes": ["A learned potential took the relaxation's first steps, and DFT finished it. No distortion of lower symmetry was looked for, except any that an order of spins or orbitals brings, so the crystal may be unstable against one.", "The values with spin–orbit coupling rest on a further run, with no atom moved and the spins started along c. All the others leave it out.", "The hull is built from a list of measured and predicted phases of these elements, in the same method. Most of those were relaxed by a learned potential and then loosely by DFT, which in a few left the potential's cell as it was.", "The energies of the metals with a U, and of O₂, F₂ and Cl₂, each have a shift that is fitted to measured formation enthalpies.", "A label such as Cl1 counts that element's sites, in the structure's order.", "The formation energy is relative to bcc Cs, uranium's fitted energy and Cl₂'s fitted energy.", "Our list of phases has no other structure of this formula, so none was compared.", "The moments on uranium are the spins alone, without the orbital moment, which opposes the spin and is usually as large or larger. The real moments on uranium, and their order, may be quite different, or they may vanish.", "Uranium has no stable isotope, so this crystal is radioactive.", "The formation energy isn't corrected for spin–orbit coupling.", "In our tests on UO₂, CeO₂ and CeF₃, the gap in r²SCAN+U was about 1 to 3 eV too narrow (against the measured gaps in Chen and Kaltsoyannis, J. Phys. Chem. C 126, 11426, 2022; Lukens et al., Chemical Science, 2023; and Itoh et al., Journal of Luminescence, 2009).", "With spin–orbit coupling a gap in r²SCAN+U is usually too narrow, so it needn't be nearer the real one than the gap without.", "r²SCAN+U can choose the wrong magnetic order, or give one to a crystal that really has none."], "caution": "Some of these results are doubtful; see the notes after them.", "structure": {"cell": {"a": 10.355, "c": 8.931}, "sites": [["Cs", "6c", 0.1532, 0.8468, 0], ["U", "2b", "1/3", "2/3", 0.4264], ["Cl", "2a", 0, 0, 0.2512], ["Cl", "2b", "1/3", "2/3", 0.1107], ["Cl", "6c", 0.2205, 0.7795, 0.6068], ["Cl", "6c", 0.4712, 0.5288, 0.3352]], "relaxed_in": "r²SCAN+U (U = 1 eV on uranium)", "before_relaxation": {"source": "a calculated one from the Alexandria database", "space_group": "P6_3mc", "cell": {"a": 10.46, "c": 9.245}, "sites": [["Cs", "6c", 0.1535, 0.8465, 0], ["U", "2b", "1/3", "2/3", 0.4295], ["Cl", "2a", 0, 0, 0.253], ["Cl", "2b", "1/3", "2/3", 0.1236], ["Cl", "6c", 0.2217, 0.7783, 0.6047], ["Cl", "6c", 0.4702, 0.5298, 0.3423]]}}, "values": {"formation_energy_eV_per_atom": -2.09, "energy_above_hull_meV_per_atom": 21, "band_gap_eV": 1.53, "gap_is_direct": false, "least_direct_gap_eV": 1.56, "density_g_per_cm3": 3.69, "volume_Å3_per_atom": 34.56, "magnetic_order": "ferromagnetic", "kind_of_order_is_decided_in_this_method": false, "net_moment_μB_per_formula_unit": 1.0, "band_gap_with_spin_orbit_eV": 1.3, "dimensions_of_bonding": 3, "is_polar": true, "nearest_neighbours_Å": {"U–Cl": 2.59, "Cs–Cl": 3.38}, "neighbours": {"Cs": "10 Cl (8 at 3.38 to 3.71 and 2 at 4.19 Å)", "U": "7 Cl (3 at 2.59, 3 at 2.60 and 1 at 2.82 Å)", "Cl1": "6 Cs (3 at 3.53 and 3 at 3.55 Å)", "Cl2": "1 U at 2.82 Å and 3 Cs at 3.38 Å", "Cl3": "1 U at 2.59 Å and 3 Cs (2 at 3.64 and 1 at 3.71 Å)", "Cl4": "1 U at 2.60 Å and 4 Cs (2 at 3.68 and 2 at 4.19 Å)"}, "lowest_mixture_of_other_formulas": [{"formula": "CsUCl6", "space_group": "R-3m", "share_of_atoms": 0.667, "formation_energy_eV_per_atom": -2.049, "structure_is_from": "Alexandria"}, {"formula": "CsCl", "space_group": "Pm-3m", "share_of_atoms": 0.333, "formation_energy_eV_per_atom": -2.236, "structure_is_from": "the Materials Project"}], "energy_above_that_mixture_meV_per_atom": 21}, "notes_on_the_results": {"notes": ["The magnetic order is undecided, since the lowest states are too close to rank with confidence. The spins lie 7.5 Å or more apart and hardly couple, so they would be paramagnetic at all but the lowest temperatures.", "The gap depends on the order: in r²SCAN+U and on the same k-points, another state, with opposed spins and no net moment, has a gap that is 0.08 eV wider.", "Occupations of the f shells' natural orbitals, out of 1 for each spin, with U = 1 eV on uranium: U, majority 0.99, 0.28, 0.21 × 2, 0.08 × 3 and minority 0.18, 0.13 × 2, 0.08 × 2, 0.07, 0.04. These 5f orbitals are found without spin–orbit coupling, which would mix them, so the real states are combinations of them.", "The electrons with a U may settle in several states, and this is the lowest that a search found in this cell.", "The band gap is indirect, from Γ to K. Both edges of the gap belong to the majority spin. The least direct gap within one spin lies at Γ."]}, "run_times": {"relaxation_and_ground_state": ["The learned potential PET-OMat, first guess at the structure, which DFT may not use (24 atoms): 8 s on 4 vCPUs (AMD EPYC).", "r²SCAN+U single point, 6 runs (24 atoms): from 65 s (12 k-points, spin-polarised, light settings) to 4.0 min (3×3×3 k-mesh, spin-polarised) on 4 vCPUs (Intel Xeon), summing to 13 min.", "r²SCAN+U single point, 8 runs (spin-polarised): from 28 s (24 atoms, 4×4×4 k-mesh, light settings) to 3.0 min (48 atoms, 32 k-points, light settings) on 16 vCPUs, summing to 11 min.", "r²SCAN+U search for the lowest filling of the orbitals, 2 runs (24 atoms, 2×2×2 k-mesh, spin-polarised, light settings): 36 to 77 s each on 4 vCPUs (Intel Xeon).", "r²SCAN+U relaxation (24 atoms, 3×3×3 k-mesh, spin-polarised, 11 steps): 6.4 min on 16 vCPUs (Intel Xeon).", "r²SCAN+U single point with band energies, 3 runs (24 atoms, spin-polarised): from 55 s (12 k-points, bands at 13 k-points) to 2.0 min (80 k-points, bands at 28 k-points) on 16 vCPUs (Intel Xeon), summing to 4.3 min.", "r²SCAN+U+SOC single point with band energies, 2 runs (24 atoms, 12 k-points): 4.7 min (bands at 13 k-points) and 30 min (with a search for the band edges over many further k-points) on 16 vCPUs (Intel Xeon).", "Together these used 16 vCPU-hours."]}}